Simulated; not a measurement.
{"formula": "CaLaAgTe3", "space_group": "P2_1/m", "property": "point defect", "of": {"defect": "N on Te's site", "site": ["Te", "2e", 0.5815, 0.25, 0.3374]}, "method": {"name": "r²SCAN+rVV10 supercell at one k-point, searched from several starting structures in PBEsol, corrected for its size, and set against HSE06's band edges", "program": "VASP 6.6.1, with our DFT code for the band edges and the permittivity, and pydefect 0.10.1 for the correction", "known_error": "Twenty-four acceptors' levels were 0.26 eV from measured ones on average, and mostly too deep; formation energies were 0.5 eV off for Schottky and Frenkel pairs, nearly all in halides, and a like calculation of neutral oxygen vacancies was 0.8 eV off."}, "notes": ["N₂ is taken as no richer than at 1000 K and 1 bar, and all else is at 0 K.", "The remaining notes are on the crystal's structure and ground state.", "r²SCAN+rVV10 puts Cu's and Ag's filled d levels too high, so such a compound's gap is typically 0.6 to 1.1 eV too narrow, and can close.", "With spin–orbit coupling a gap in r²SCAN+rVV10 is usually too narrow, so it needn't be nearer the real one than the gap without."], "caution": "Some of these results are doubtful; see the notes after them.", "values": {"host_band_gap_eV": 1.25, "stable_charges": [1, -1], "further_charges_may_be_stable": true, "transition_levels": [{"charges": "+1/-1", "above_valence_band_eV": 0.11, "below_conduction_band_eV": 1.14}], "formation_energy_with_fermi_level_at_valence_band_top_eV": {"+1": 3.52, "-1": 3.73}, "formation_energy_with_fermi_level_in_mid_gap_eV": 3.11, "growth_for_these_energies": {"favours_the_defect": "most", "chemical_potentials_from_elements_at_0_K_eV": {"N": -1.03, "Te": -0.35}, "in_equilibrium_with": ["the phases into which the crystal would decompose, in its place", "N₂ gas at 1000 K and 1 bar", "solid LaTe₂ from the Materials Project", "solid La₆Te₁₁ from our own calculations"]}}, "structure": {"cell": {"a": 8.944, "b": 4.37, "c": 9.805, "beta": 102.97}, "sites": [["Ag", "2e", 0.0803, 0.25, 0.0794], ["Ca", "2e", 0.6685, 0.25, 0.6651], ["La", "2e", 0.1865, 0.25, 0.7419], ["Te", "2e", 0.0867, 0.25, 0.3697], ["Te", "2e", 0.5815, 0.25, 0.3374], ["Te", "2e", 0.7459, 0.25, 0.9963]], "relaxed_in": "r²SCAN+rVV10", "starting_structure": "a calculated one from the Alexandria database"}, "ground_state": {"method": "r²SCAN+rVV10", "program": "our DFT code", "energy_above_hull_meV_per_atom": 21, "magnetic_order": "none"}, "notes_on_the_results": {"notes": ["Charges from +1 to −1 were calculated, in a supercell of 48 atoms whose images lie 11.7 Å apart. There, at one mean-value k-point, away from Γ, VASP relaxed twelve defect structures with PBEsol, and then, with r²SCAN+rVV10, the best at each charge that the defect held. A relaxation stops, often at its first step in the second functional, once it is predicted to gain under 4 meV more in the first or 8 meV in the second, and that gain is counted. One that runs out of steps may have up to 50 meV left. The size correction (after Kumagai and Oba) uses a static permittivity of 12.6 to 17.5 by axis. Of three sites it is on the one that is lowest at a charge of −1, by 0.40 and 0.53 eV in PBEsol. Its other charges were started only there, and on another site its levels may differ.", "Aligned by the mean electrostatic potential, HSE06's valence-band top lies 0.23 eV below r²SCAN+rVV10's, and its conduction-band bottom 0.07 eV above r²SCAN+rVV10's, whose gap is 0.95 eV with the supercell's settings. These values leave out spin–orbit coupling, which narrows the ground state's gap by 0.20 eV. Unless it is said below, a deep level stays put while those edges move, so its depth changes by that edge's shift.", "The level (+1/−1) takes more than one electron at once, but there the charge 0 lies 0.08 eV higher by a hydrogen-like estimate, so near that a negative U isn't shown.", "At a charge of −1, it has 2 La at 2.23 Å and 1 Ca at 2.32 Å, where Te had 3 Ca at 3.13 Å and 2 La at 3.23 Å (of which 2 Ca are now 3.98 Å away), and lies 0.9 Å off the site, and one Ca atom has moved 0.7 Å towards the defect's site. At a charge of +1, it has 1 Te at 2.06 Å and 2 La at 2.30 Å, where Te had 3 Ca at 3.13 Å and 2 La at 3.23 Å (of which 3 Ca are now 4.55 to 4.91 Å away), and lies 1.9 Å off the site.", "These energies put the crystal 21 meV per atom above its competing phases of other formulas, which is within the functional's error, so it is taken as level with them, which narrows the chemical potentials' range or fixes them.", "Much of the conduction-band bottom lies on La, whose 4f levels r²SCAN+rVV10 misplaces, so the defect's levels are less sure than usual.", "The level (+1/−1) lies so near the valence-band top that the charge +1 may not be stable. Only the nearest neighbours are listed, so longer bonds may be left out."]}, "run_times": {"this_property": ["Our DFT code, r²SCAN single point, 2 runs (12 atoms): 14 s (24 k-points) and 23 s (100 k-points) on 4 vCPUs (AMD EPYC).", "Our DFT code, r²SCAN single point with band energies, 2 runs (12 atoms, 72 k-points): 11 s (bands at 33 k-points) and 19 s (bands at 124 k-points) on 16 vCPUs (AMD EPYC).", "Our DFT code, r²SCAN single point with band energies, 2 runs (12 atoms): 15 s (48 k-points, bands at 4 k-points) and 20 s (72 k-points, bands at 22 k-points) on 4 vCPUs.", "Our DFT code, HSE06 single point with band energies (12 atoms, 48 k-points, bands at 3 k-points): 2.3 min on 32 vCPUs (Intel Xeon).", "Our DFT code, HSE06 single point (12 atoms, 48 k-points): 97 s on 32 vCPUs (Intel Xeon).", "Our DFT code, r²SCAN DFPT Γ-point phonons, permittivity and Born charges with their ground state (12 atoms, 72 k-points, further k-points of its own for the field's response): 1.9 min on 16 vCPUs (AMD EPYC).", "pydefect, finite-size charge corrections, 12 runs: 2 to 3 s each on 4 vCPUs, summing to 27 s.", "Its runs, timed or not, include those on the perfect crystal, and any on an element, but not those behind its hull of competing phases."]}}